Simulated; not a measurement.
{"step": "C2H5* → C2H4* + H*", "covered_by": "Si*, 18 in the cell, or 15.4 a nm²", "face": "CoSi(100)", "about": "Part of a network of reactions for the thermal atomic layer deposition of CoSi on itself. The slab was cut from the crystal at rev-vdW-DF2's lattice (a = 4.419 Å), and is 7.5 Å thick, with its lowest 50% of atoms held and Co and Si outermost. In rev-vdW-DF2 it had the lowest surface energy, by only 1 to 3%, of 29 endings of 6 low-index faces that aren't polar, each in its smallest cell, at chemical potentials midway between those of the film's equilibria with its two neighbouring solids. In rev-vdW-DF2's tests of this slab with Cl, CO and an adatom, a finer k-mesh than the energies' moved an energy of adsorption by up to 0.008 eV (0.5%), a wider cell (where the site was the same) by 0.005 eV (0.3%), and more held layers by 0.01 eV (0.7%), where the percentages are of those energies' mean size. The clean slab has no moment in rev-vdW-DF2, but r²SCAN+rVV10 has a magnetic state that is 20 meV an atom lower, which isn't used.", "method": "Plane-wave PAW DFT in our DFT code. rev-vdW-DF2 made the structures and vibrations, from starts that learned potentials proposed, and r²SCAN+rVV10, optB88-vdW and RPBE are single points on those structures. optB88-vdW is close kin to rev-vdW-DF2, so their agreement shows little. RPBE has no dispersion, so it binds large fragments too weakly, to the slab and to each other. A star marks what is adsorbed. Energies are electronic, with no zero-point energy unless they say so. PET-MAD ran with D3 dispersion. The slab is Co48Si48, with its lowest 48 atoms held, in a cell of 1.17 nm² by 27.5 Å, with a dipole correction. Its k-mesh is 2×2 shifted for structures and 3×3 for energies, which are extrapolated from a Gaussian smearing of 0.2 eV. Each energy had a search for lower electronic states. rev-vdW-DF2's also tested for a magnet, and the other methods have spin only where it found one. In a bond or a structure the slab's atoms are marked (s) and the layer's (l), and z is from the slab's highest atom under the layer alone. Atoms count as bonded within 1.22 times the sum of their covalent radii plus 0.1 Å, and hollows of different stacking aren't told apart. Wavenumbers are with the slab held still, so by the reduced mass the stretch of a bond to one of its atoms is too low, by up to about half where that atom is much the lighter. The layer is held still too, so the stretch of a heavy atom's bond to one of its light atoms can be several times too low. The layer serves as the surface. Its atoms stay near their places in the lowest arrangement found in which all touch the slab, and none of the slab's moves by over about 1.8 Å. Each energy is taken against that layer alone. Whatever the equation names is added to the whole layer. Whether such a layer would form, or last at a process's temperature, isn't tested here. Each reactant and product is at its lowest found, in a cell of its own with the whole layer.", "the_layer_alone_in_rev-vdW-DF2": {"copies_by_their_bonds": {"Si to 1 Co and 1 Si": 10, "Si to 1 Co and 2 Si": 2, "Si to 2 Co and 2 Si": 2, "Si to 2 Co and 3 Si": 2, "Si to 2 Co and 1 Si": 1, "Si to 1 Co": 1}, "contacts_of_bonding_length_between_copies": {"Si–Si": 27}}, "search": "The learned potential PET-MAD began 18 scans and 40 guesses with the bonds half made, and refined the lowest. DFT tried 2 of its lowest paths, and a lower one may exist. Moves between sites are taken to be faster than the step.", "known_errors": ["Against 15 barriers of small molecules on Ru, Rh, Ir and NiAl, derived from measurements (three are those of functionals that match molecular beams, one of them RPBE), the mean absolute error was 0.41 eV (46% of the mean size) in rev-vdW-DF2, 0.50 (55%) in r²SCAN+rVV10, 0.35 (39%) in optB88-vdW and 0.16 (18%) in RPBE. On average rev-vdW-DF2 put the 7 from the gas 0.56 eV (77%) too low, the 5 splittings on the surface 0.29 eV (31%) too low and the 3 recombinations 0.28 eV (22%) too high. In rev-vdW-DF2, 29 differences between them of over 0.2 eV (0.87 on average) were 58% off, and 86% had the right sign. So rev-vdW-DF2 missed our pass mark (0.2 eV and 25%, with differences under 50% off and 85% right in sign). RPBE met it. Trends between faces are barely tested. No measured case had a halogen, a precursor or a large ligand, or was on Mo or a silicide.", "That check is of clean faces. Among spectators only two values were checked, water's binding among O on Ru and CO's barrier to burning among O on Rh (with 0.44 of a layer, against the measured 0.5), and the mean absolute error was 0.18 eV (20% of the mean size) in rev-vdW-DF2, 0.33 (37%) in r²SCAN+rVV10, 0.18 (21%) in optB88-vdW and 0.27 (30%) in RPBE. These are too few for a pass.", "A lower arrangement may exist. A fragment that is no step's reactant has seldom had such a start.", "Of 161 random states and tops on covered faces, a search twice as long from another seed found one lower by over 0.1 eV for 29 (18%), by 1.12 eV at most, and only a higher one for 25. It found one for 1 of the 2 that had none.", "In 14 random cases with no spin in the narrower cells, VASP's r²SCAN+rVV10 gave the saddles' heights over their two ends within 0.008 eV of this program's on average (1.0% of their mean size), and 0.04 eV at worst."], "outcome": "The top is a saddle that was converged on DFT's forces, with a negative curvature along its mode. DFT relaxations from its two sides gave the structures before and after it. Those could stop at 0.05 eV/Å, so either may be a shelf and no true minimum.", "top_above_the_reactants_eV": {"covered": {"rev-vdW-DF2": 1.69, "r²SCAN+rVV10": 1.82, "optB88-vdW": 1.69, "RPBE": 1.74, "range": "0.13 eV, 7% of their mean size (0.13 eV without RPBE)"}, "clean": {"rev-vdW-DF2": 0.64, "r²SCAN+rVV10": 0.7, "optB88-vdW": 0.75, "RPBE": 0.76}}, "top_above_the_products_eV": {"covered": {"rev-vdW-DF2": 1.89, "r²SCAN+rVV10": 2.04, "optB88-vdW": 1.88, "RPBE": 1.73, "range": "0.31 eV, 16% of their mean size (0.16 eV without RPBE)"}, "clean": {"rev-vdW-DF2": 0.58, "r²SCAN+rVV10": 0.59, "optB88-vdW": 0.65, "RPBE": 0.62}}, "reaction_energy_eV": {"covered": {"rev-vdW-DF2": -0.2, "r²SCAN+rVV10": -0.23, "optB88-vdW": -0.2, "RPBE": 0.02, "range": "0.25 eV, 154% of their mean size (0.03 eV without RPBE)", "signs": "too near zero to tell"}, "clean": {"rev-vdW-DF2": 0.06, "r²SCAN+rVV10": 0.11, "optB88-vdW": 0.1, "RPBE": 0.14}}, "rise_of_the_top_from_the_clean_face_eV": {"rev-vdW-DF2": 0.64, "r²SCAN+rVV10": 0.76, "optB88-vdW": 0.45, "RPBE": 0.36, "range": "0.40 eV, 72% of their mean size (0.31 eV without RPBE)", "signs": "agree"}, "rates": {"about": "By transition-state theory, at kT/h over the highest in free energy of the top and the two sides, with no tunnelling, diffusion or count of equivalent paths. Where two fragments meet, a constant is per site, and is to be multiplied by both coverages. The adsorbate's atoms vibrate harmonically on a rigid slab, with imaginary modes and those under 50 cm⁻¹ raised to that, which understates the entropy of what is loosely bound. They leave out the layer's own vibrations and the entropy of its arrangements.", "°C": [200, 300, 400], "forward": {"rev-vdW-DF2_zero_point_change_to_the_top_eV": -0.18, "rev-vdW-DF2_prefactor_over_the_top_at_300_°C_per_s": "2.6e+12", "log10_rate_constant_per_s": {"rev-vdW-DF2": [-3.8, -0.9, 1.2], "r²SCAN+rVV10": [-5.1, -2.0, 0.2], "optB88-vdW": [-3.7, -0.8, 1.2], "RPBE": [-4.3, -1.3, 0.8], "range": [1.4, 1.2, 1.0], "range_without_RPBE": [1.4, 1.2, 1.0]}}, "backward": {"rev-vdW-DF2_zero_point_change_to_the_top_eV": -0.09, "rev-vdW-DF2_prefactor_over_the_top_at_300_°C_per_s": "4.6e+13", "log10_rate_constant_per_s": {"rev-vdW-DF2": [-5.7, -2.2, 0.2], "r²SCAN+rVV10": [-7.3, -3.6, -0.9], "optB88-vdW": [-5.6, -2.1, 0.3], "RPBE": [-3.9, -0.8, 1.5], "range": [3.4, 2.8, 2.4], "range_without_RPBE": [1.7, 1.5, 1.2]}}}, "in_rev-vdW-DF2": {"apart": {"C2H5*": "C to 1 Si", "C2H4*": "C to 1 Si (×2)", "H*": "H to 1 Si"}, "along_the_path": {"before": {"eV_against_the_top_on_the_structures_mesh": -1.68, "parting_C4–H6_Å": 1.1, "bonded": "C to 1 Si"}, "top": {"eV_against_the_top_on_the_structures_mesh": 0.0, "parting_C4–H6_Å": 2.01, "bonded": "C to 1 Si; H to 1 Si"}, "after": {"eV_against_the_top_on_the_structures_mesh": -0.46, "parting_C4–H6_Å": 3.36, "bonded": "C to 1 Si (×2); H to 1 Si"}}, "at_the_top": {"bonds_to_the_slab_Å": {"C1–Si(l)": [2.03], "H6–Si(l)": [1.56]}, "own_bonds_Å": {"C1–H2": 1.1, "C1–H3": 1.1, "C1–C4": 1.43, "C4–H5": 1.09, "C4–H7": 1.09}, "bader_charge_e": -0.9, "bader_charges_e": {"C1": -0.47, "H2": 0.04, "H3": 0.04, "C4": -0.06, "H5": 0.05, "H6": -0.55, "H7": 0.05}, "work_function_eV": {"the_layer_alone": 4.58, "with_it": 4.11}, "moment_of_the_cell_μB": 0.41, "wavenumbers_cm-1": "287i 75 122 183 291 411 506 683 758 805 902 960 1126 1209 1392 1444 1606 2945 3024 3061 3158", "structure_Å": "C1 0.00 0.00 4.80; H2 -0.55 -0.70 5.45; H3 1.09 -0.18 4.83; C4 -0.38 1.37 4.93; H5 -1.31 1.65 5.41; H6 -1.45 2.07 3.38; H7 0.34 2.17 4.71; Si(l) -0.38 -0.70 2.94; Si(l) -1.45 2.63 1.92"}}, "doubts": ["Some of these results are doubtful; see the notes after them."], "notes_on_the_results": {"doubts": ["C2H5* moves an atom of the slab or the layer by 1.1 Å, so it doesn't simply lie on the face as that was cut.", "C2H4* moves an atom of the slab or the layer by 0.88 Å, so it doesn't simply lie on the face as that was cut.", "H* moves an atom of the slab or the layer by 1.09 Å, so it doesn't simply lie on the face as that was cut.", "The top moves an atom of the slab or the layer by 1.09 Å, so it doesn't simply lie on the face as that was cut.", "The top has a moment, but r²SCAN+rVV10 would make the whole slab a magnet. So that method ran without spin, and its energy includes rev-vdW-DF2's change with spin, of -0.01 eV."]}, "run_times": ["a search for a fragment's layers with the learned potential PET-MAD (120 atoms): 4,148 s on 16 vCPUs (AMD EPYC).", "anneals by molecular dynamics, and relaxations with a learned potential, and not DFT (114 atoms): 152 s on one shared H100.", "relaxations with a learned potential, and not DFT (114 atoms): 2 s on one shared H100.", "rev-vdW-DF2 relaxation of a slab in our DFT code, 5 runs (114 atoms): 94 to 194 s each on 16 vCPUs (AMD EPYC).", "rev-vdW-DF2 single point on a slab in our DFT code, with a search for lower electronic states, 5 runs (114 to 121 atoms): 37 to 1,071 s each on 16 vCPUs (AMD EPYC, Intel Xeon).", "a search for a fragment's poses with the learned potential PET-MAD (121 atoms): 388 s on 16 vCPUs (AMD EPYC).", "a search for a step's saddles with the learned potential PET-MAD (121 atoms): 1,167 s on 16 vCPUs (AMD EPYC).", "rev-vdW-DF2 search for a saddle and its ends in our DFT code, with the learned potential PET-MAD choosing the steps (121 atoms): 1,310 s on 16 vCPUs (Intel Xeon).", "r²SCAN+rVV10 single point on a slab in our DFT code, with a search for lower electronic states, 2 runs (114 to 121 atoms): 432 to 871 s each on 16 vCPUs (Intel Xeon).", "optB88-vdW single point on a slab in our DFT code, with a search for lower electronic states (114 atoms): 168 s on 16 vCPUs (Intel Xeon).", "RPBE single point on a slab in our DFT code, with a search for lower electronic states (114 atoms): 49 s on 16 vCPUs (AMD EPYC).", "optB88-vdW single point on a slab in our DFT code, with a search for lower electronic states (121 atoms): 525 s on 32 vCPUs (Intel Xeon).", "RPBE single point on a slab in our DFT code, with a search for lower electronic states (121 atoms): 523 s on 32 vCPUs (Intel Xeon).", "rev-vdW-DF2 force constants of an adsorbate by finite differences in our DFT code, 2 runs (121 atoms): 280 to 479 s each on 16 vCPUs (AMD EPYC)."]}